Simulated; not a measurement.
{"formula": "MoCo2B4", "space_group": "Immm", "property": "electric field gradients and quadrupole couplings", "method": {"name": "r²SCAN", "program": "dft", "known_error": "In our tests on 74 crystals, 83 quadrupole couplings of various elements lay typically 10% from the measured ones, and within 25% four times in five, though small ones can be far off."}, "notes": ["The gradients are for atoms at rest. Vzz is the tensor's principal value of largest size. A coupling is the size of eQVzz/h, for the isotope's tabulated quadrupole moment Q (Stone, IAEA, INDC(NDS)-0833, 2021). A site's number counts its element's sites in the structure's order.", "The remaining notes are on the crystal's structure and ground state.", "r²SCAN puts the magnetic metals Cr, Fe and Co too low in energy beside many of their compounds, so one that has been made can seem unstable, most of all where that element is among its competing phases."], "caution": "Some of these results are doubtful; see the notes after them.", "values": {"sites": {"Mo": {"Vzz_1e21_V_per_m2": 3.08, "asymmetry": 0.83, "isotope": "95Mo", "quadrupole_coupling_size_MHz": 1.64, "highest_NQR_line_MHz": 0.445}, "Co": {"Vzz_1e21_V_per_m2": 1.88, "asymmetry": 0.43, "isotope": "59Co", "quadrupole_coupling_size_MHz": 19.1, "highest_NQR_line_MHz": 4.02}, "B1": {"Vzz_1e21_V_per_m2": -0.18, "asymmetry": 0.9, "Vzz_axis": "along b", "isotope": "11B", "quadrupole_coupling_size_MHz": 0.181, "highest_NQR_line_MHz": 0.102}, "B2": {"Vzz_1e21_V_per_m2": 0.27, "asymmetry": 0.1, "Vzz_axis": "along b", "isotope": "11B", "quadrupole_coupling_size_MHz": 0.266, "highest_NQR_line_MHz": 0.133}}}, "structure": {"cell": {"a": 3.013, "b": 3.044, "c": 12.366}, "sites": [["Mo", "2a", 0, 0, 0], ["Co", "4j", 0.5, 0, 0.1855], ["B", "4i", 0, 0, 0.425], ["B", "4j", 0.5, 0, 0.3477]], "relaxed_in": "r²SCAN", "starting_structure": "a calculated one from the Materials Project"}, "ground_state": {"method": "r²SCAN", "program": "dft", "energy_above_hull_meV_per_atom": 12, "magnetic_order": "none"}, "notes_on_the_results": {"notes": ["By Löwdin's projections, B1's p orbital along the axis of Vzz holds 0.93 electrons, and the two across it 0.85 each on average; B2's p orbital along the axis of Vzz holds 0.89 electrons, and the two across it 0.88 each on average. These counts move charge from anions to cations, so they compare only between sites with like neighbours, and to about 0.03 electron. So small an imbalance says little about the gradient.", "At Mo and Co, a coarser mesh of k-points may change the gradient by up to a quarter, or by 0.04 × 10²¹ V/m² where it is small.", "Where the asymmetry is near 1, Vzz's sign and axis say little."]}, "run_times": {"this_property": ["r²SCAN single point with electric field gradients, 2 runs (7 atoms): 12 s (6,561 k-points) and 13 s (3,087 k-points) on 16 vCPUs (Intel Xeon).", "r²SCAN single point (7 atoms, 1,600 k-points): 14 s on 4 vCPUs (AMD EPYC).", "Together these used 7.6 vCPU-minutes."]}}